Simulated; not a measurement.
{"formula": "PbNiSi2O6", "space_group": "C2/c", "property": "effective masses", "method": {"name": "r²SCAN+U without spin–orbit coupling or phonons, as the bare bands' conductivity masses, averaged over each edge's carriers at 300 K", "program": "The DFT code and BoltzTraP2 26.3.1"}, "notes": ["A carrier's mass is the harmonic mean over directions.", "The distance to the next band is the least at one k-point, among the states within 0.1 eV of the edge.", "Spin–orbit coupling on its heavy atoms can change the masses markedly.", "The moments are held in their order, which a real crystal may have lost at 300 K. Another order, even of nearly the same energy, can halve or double a heavy mass.", "Values are capped at 50 mₑ. A heavier mass is only rough, and the interpolation's noise can make it far too light.", "These masses can depend strongly on the U, and with the same U two codes differed by a quarter in one of our tests. Real carriers in such a crystal may hop as small polarons, which are left out.", "The remaining notes are on the crystal's structure and ground state.", "In our tests on oxides of divalent Mn or Ni, the gap in r²SCAN with a U was mostly too narrow, by up to 1.8 eV.", "r²SCAN+U can choose the wrong magnetic order, or give one to a crystal that really has none."], "caution": "Some of these results are doubtful; see the notes after them.", "values": {"electron_mass_mₑ": 22, "electron_masses_by_direction_mₑ": {"along b": 13, "at 5° from a": 23, "at 5° from the normal to the ab plane": "over 50"}, "electron_density_of_states_mass_mₑ": 12, "effective_density_of_conduction_states_at_300_K_per_cm3": 1e+21, "distance_to_the_next_conduction_band_of_its_spin_eV": 0.0, "hole_mass_mₑ": 1.8, "hole_masses_by_direction_mₑ": {"at 23° from the normal to the ab plane": 0.78, "at 2° from [10−1]": 2.8, "along b": 30}, "hole_density_of_states_mass_mₑ": 3.1, "effective_density_of_valence_states_at_300_K_per_cm3": 1.4e+20, "distance_to_the_next_valence_band_of_its_spin_eV": 0.0}, "structure": {"cell": {"a": 9.903, "b": 9.231, "c": 5.317, "beta": 105.11}, "sites": [["Pb", "4e", 0, 0.2102, 0.25], ["Ni", "4e", 0, 0.5944, 0.25], ["Si", "8f", 0.2171, 0.0895, 0.7879], ["O", "8f", 0.1129, 0.4213, 0.1355], ["O", "8f", 0.147, 0.2452, 0.712], ["O", "8f", 0.161, 0.0148, 0.0244]], "relaxed_in": "r²SCAN+U (U = 2.4 eV on Ni)", "starting_structure": "a calculated one from the Open Quantum Materials Database"}, "ground_state": {"method": "r²SCAN+U", "program": "dft", "energy_above_hull_meV_per_atom": 20, "magnetic_order": "antiferromagnetic"}, "notes_on_the_results": {"notes": ["Electrons: 12.7 mₑ along b, 22.9 at 5° from a and 58 at 5° from the normal to the ab plane, with a harmonic mean of 21.5. Their density-of-states mass, with all bands and valleys, is 11.9 mₑ. At the edge's own wavevector, the next band of its spin lies 0.07 eV higher. Among the states within 0.1 eV of the edge, that vertical distance falls to zero.", "The magnetic cell is twice as large as the crystal's primitive cell. That folds the bands, so the next band can be the same one, brought from another wavevector."], "on_the_method": {"known_error": "We have no test on magnets or on bands as narrow as its electrons', whose masses depend strongly on the functional and the U, and whose real carriers often hop as small polarons."}}, "run_times": {"this_property": ["r²SCAN+U single point with band energies, 7 runs (40 atoms, 90 k-points, spin-polarised): from 60 s (bands at 44 k-points) to 3.3 min (bands at 160 k-points) on 16 vCPUs, summing to 15 min.", "BoltzTraP2, band interpolation and Boltzmann transport (40 atoms, 18 bands, 531 irreducible k-points): 8 s on 4 vCPUs (Intel Xeon).", "Together these used 4.0 vCPU-hours."]}}